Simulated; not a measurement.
{"formula": "Sr2GaTaO6", "space_group": "I4/m", "property": "point defect", "of": {"defect": "Ga on Sr's site"}, "method": {"name": "r²SCAN supercell at one k-point, searched from several starting structures in PBEsol, corrected for its size, and set against HSE06's band edges", "program": "VASP 6.6.1, with our DFT code for the band edges and the permittivity, and pydefect 0.10.1 for the correction", "known_error": "This sort of defect wasn't checked systematically, but donors' levels deeper than 0.1 eV were 0.4 eV from measured ones on average, and anion vacancies' 0.6 eV; formation energies were 0.5 eV off for Schottky and Frenkel pairs, nearly all in halides, and a like calculation of neutral oxygen vacancies was 0.8 eV off."}, "notes": ["Charges from +1 to −1 were calculated, in a supercell of 60 atoms whose images lie 9.6 Å apart. There, at one mean-value k-point, away from Γ, VASP relaxed twelve defect structures with PBEsol, and then, with r²SCAN, the best at each charge that the defect held. A relaxation stops, often at its first step in the second functional, once it is predicted to gain under 4 meV more in the first or 8 meV in the second, and that gain is counted. One that runs out of steps may have up to 50 meV left. The size correction (after Kumagai and Oba) uses a static permittivity of 25 to 27 by axis.", "Only the nearest neighbours are listed, so longer bonds may be left out. In such a compound of Ta, HSE06's gap may be too wide as well as too narrow, and the levels' depths err with it. The edges' error also passes into the formation energies of charged states, and of those with a shallow or localised carrier.", "The remaining notes are on the crystal's structure and ground state.", "In a wide-gap oxide of Ti, V, Nb, Ta, Mo or W, the gap in r²SCAN is typically 0 to 15% below the measured edge of absorption, by our tests.", "With spin–orbit coupling a gap in r²SCAN is usually too narrow, so it needn't be nearer the real one than the gap without."], "structure": {"cell": {"a": 5.561, "c": 7.927}, "sites": [["Sr", "4d", 0, 0.5, 0.25], ["Ga", "2a", 0, 0, 0], ["Ta", "2b", 0, 0, 0.5], ["O", "4e", 0, 0, 0.2503], ["O", "8h", 0.2222, 0.2777, 0]], "relaxed_in": "r²SCAN", "starting_structure": "a measured one from the Crystallography Open Database"}, "values": {"host_band_gap_eV": 5.66, "stable_charges": [1, -1], "transition_levels": [{"charges": "+1/-1", "above_valence_band_eV": 2.91, "below_conduction_band_eV": 2.75}], "formation_energy_with_fermi_level_at_valence_band_top_eV": {"+1": -0.42, "0": 2.69, "-1": 5.4}, "formation_energy_with_fermi_level_in_mid_gap_eV": 2.41, "growth_for_these_energies": {"favours_the_defect": "most", "chemical_potentials_from_elements_at_0_K_eV": {"Ga": 0.0, "Sr": -3.39}, "in_equilibrium_with": ["solid GaO from our own calculations", "solid SrGaTaO₅ from Alexandria"]}, "opposite_growth": {"chemical_potentials_from_elements_at_0_K_eV": {"Ga": -4.29, "Sr": -4.94}, "in_equilibrium_with": ["O₂ gas at 1000 K and 1 bar", "solid Sr₄Ta₂O₉ from Alexandria", "solid Sr₄GaTaO₈ (structure by analogy)"], "adds_to_formation_energy_eV": 2.73}, "capture_of_a_carrier": {"charge_before": 0, "captures": "electron", "zero_phonon_line_eV": 2.96, "relaxation_energy_eV": 1.83, "mean_phonon_energy_meV": 45, "huang_rhys_factor": 40.6, "classical_barrier_to_nonradiative_capture_eV": 0.17, "emission_peak_if_radiative_eV": 1.12, "emission_width_at_300_K_eV": 0.81}}, "ground_state": {"method": "r²SCAN", "program": "our DFT code", "energy_above_hull_meV_per_atom": 0, "magnetic_order": "none"}, "notes_on_the_results": {"notes": ["Aligned by the mean electrostatic potential, HSE06's valence-band top lies 0.76 eV below r²SCAN's, and its conduction-band bottom 0.32 eV above r²SCAN's, whose gap is 4.59 eV with the supercell's settings. These values leave out spin–orbit coupling, which narrows the ground state's gap by 0.11 eV. Unless it is said below, a deep level stays put while those edges move, so its depth changes by that edge's shift.", "The level (+1/−1) takes more than one electron at once (negative U), and there the charge 0 lies 0.20 eV higher.", "At a charge of +1, it has 6 O at 1.92 to 2.72 Å, where Sr had 12 O at 2.64 to 2.95 Å (of which 6 O are now 3.34 to 3.63 Å away), and lies 0.9 Å off the site, and one O atom has moved 0.8 Å towards the defect's site. At a charge of −1, it has 12 O at 2.71 to 3.00 Å, where Sr had 12 O at 2.64 to 2.95 Å.", "At a charge of 0 the defect can capture an electron from the conduction-band bottom, which frees 2.96 eV. The atoms then move, by 7.5 amu^½ Å in mass-weighted distance, and give 1.83 eV to phonons, so the emission peaks at 1.12 eV. Of that relaxation, 0.48 eV is the correction for the cell's size, mostly for the ions' polarisation beyond it. The motion and its forces are only those within the cell. By the forces that set off that motion, the phonons' mean energy is 45 meV, and so the Huang–Rhys factor is 41. That makes the band 0.68 eV wide at half its height in the cold, and 0.81 eV at 300 K. The two states' parabolas cross 0.17 eV up, which is the classical barrier to capture without light. Any error in HSE06's gap passes into these energies. This capture is at the level (0/−1), 2.70 eV above the valence-band top and 2.96 eV below the conduction-band bottom. That isn't among the levels above, since the state at a charge of 0 misses being stable by 0.20 eV where it comes nearest. In that state, with one unpaired electron and 60% of the atoms' spin on one Ga, it has 6 O at 1.97 to 2.90 Å, where Sr had 12 O at 2.64 to 2.95 Å (of which 6 O are now 3.00 to 3.60 Å away), and lies 0.8 Å off the site. Stiff modes rule the phonons' mean energy, so the Huang–Rhys factor is a lower bound. The electron is taken from its band's edge, though by this method it first traps itself in this crystal, by 0.56 eV, which would lower the zero-phonon line by as much. In our tests in GaN, this method's emission peaks were 0.15 to 0.9 eV too low.", "O₂ is taken as no richer than at 1000 K and 1 bar, and all else is at 0 K. With the Fermi level less than 0.42 eV above the valence-band top, or less than 0.27 eV below the conduction-band bottom, its energy is below zero, so it would form until it had pushed the Fermi level back."]}, "run_times": {"this_property": ["Our DFT code, HSE06 single point with band energies (10 atoms, 4×4×4 k-mesh, bands at 3 k-points): 24 s on 16 vCPUs (AMD EPYC).", "Our DFT code, r²SCAN single point with band energies (10 atoms, 6×6×6 k-mesh, bands at 4 k-points): 11 s on 4 vCPUs (AMD EPYC).", "Our DFT code, r²SCAN DFPT Γ-point phonons, permittivity and Born charges with their ground state (10 atoms, 4×4×4 k-mesh, further k-points of its own for the field's response): 21 s on 16 vCPUs (Intel Xeon).", "pydefect, finite-size charge corrections, 12 runs: 2 to 3 s each on 4 vCPUs (AMD EPYC), summing to 27 s.", "Its runs, timed or not, include those on the perfect crystal, and any on an element, but not those behind its hull of competing phases."]}}